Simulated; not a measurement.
{"series": "Scattering at Al3Ti(112), with roughness on the atoms' scale", "what_changes": "the roughness", "about": "These values are gathered from the members' own records, and the series may have further members that aren't given here. A pair of members is compared in the methods that have both. The methods disagree on it if two put it in opposite orders, each by more than any stated margin, and it's otherwise too close to tell if one is within that margin. Signs are counted likewise. A percentage is null where the mean size is within the margin. Agreement between methods doesn't show that they're right.", "quantities": [{"quantity": "drift_lost", "methods_and_checks": ["Plane-wave PAW DFT in the DFT code gave the probabilities with which the face reflects each Bloch state at the Fermi level of a half-infinite crystal into each other one. Boltzmann's equation then gave what that costs a current along the face, with the crystal's own band velocities and one mean free path for all states. Nothing is fitted. Structures were relaxed in r²SCAN (with rVV10 under a sheet), in cells about 1 nm wide, but for steps and ordered layers. A learned potential first relaxed any defects and roughness, and annealed or melted any cover that was laid at random, which may have ordered. All methods share those structures. Faces and their endings were chosen by their geometry, and not by their energies. drift_lost is 0 for a face that keeps every electron's velocity along it, and 1 for a diffuse one, and it passes 1 where electrons are turned back. One minus it is the specularity that gives a thick film the same resistivity under Fuchs' boundary condition on this crystal's own Fermi surface. That isn't the one that the free-electron formula would fit, nor the share that keeps its wavevector. The added resistivity times the thickness is for one such face on a film that is much thicker than the mean free path, and doesn't depend on that path. Both are means over the current's directions in the face, unless one is named. A point defect's cross-section is the rise in drift_lost over the flat bare face's, times the area for each defect. The atoms are frozen. Left out are roughness on scales beyond the cell, any conduction by surface states or by a covering layer itself, collisions while an electron lingers at the face, and a thin film's own quantised bands. This method missed its lab check. The main method differed from 14 measured rises in resistivity of thin single-crystal films, of 6 elemental metals, by a factor of 1.8 on average (all too low), with a guessed roughness or cover and the other face diffuse. In the one magnet it was over fourfold too low. It differed from 12 measured effects of covering or roughening a face by a factor of 2.0 on average, and on differences between one metal's covers did hardly better than predicting none. Nearly all of those measurements are from one laboratory. No compound has a firm check. Earlier calculations of scattering at faces missed too. For adsorbates in eight small cells, a cutoff of 570 eV, a thicker slab and a denser self-consistent mesh each moved drift_lost by at most 1.5%, four times the summed k-points by at most 3% (but one bare face's by 7%), and a deeper and finer relaxation by at most 6%. Cells 1.5 times as wide moved it by at most 3% for four rough faces and by +13% for an oxidised one, and raised four lone adsorbates' cross-sections by 0 to 23%. A smearing of 0.2 eV can itself change a face's reflections. Quantum wave packets, in tight-binding models fitted to DFT, were run on wide unrelaxed films 4 to 10 nm thick, with a lifetime of 15 fs. Their rise over the bulk's resistivity was the following multiple of this model's for the same finite film: 1.07 to 1.4 for rough Cu(111) and Cu(100), 1.4 to 1.6 for rough Rh(111), 1.6 to 2.4 for rough Mo(100), 0.8 to 0.9 for flat Cu(111), 1.2 to 1.3 for flat Rh(111), and 1.6 to 1.9 for flat Mo(100). On flat Cu(100) they gave a rise of 2 to 4%, where this model gives under 0.5%."], "members": [{"member": "flat and bare", "r²SCAN": 0.688, "PBEsol": 0.713, "LAK": 0.689}, {"member": "half of a further layer, on random sites", "note": "A whole layer of the conductor is 2.29 Å thick.", "r²SCAN": 0.889, "PBEsol": 0.895, "LAK": 0.887}, {"member": "half of a further layer, as a strip between two straight steps", "note": "A whole layer of the conductor is 2.29 Å thick. Its steps are about 10.8 Å apart.", "r²SCAN": 0.653, "PBEsol": 0.668, "LAK": 0.662}], "agreement": {"margin": 0.02, "all methods": {"on_each_member's_sign": {"agree": 3, "disagree": 0}, "on_each_pair's_order": {"agree": 3, "disagree": 0}}, "PBEsol against r²SCAN": {"on_each_member's_sign": {"agree": 3, "disagree": 0}, "on_each_pair's_order": {"agree": 3, "disagree": 0}, "mean_difference": 0.0153, "mean_absolute_difference_as_percent_of_the_mean_size": 2.1, "mean_absolute_difference_in_changes_between_members_as_percent_of_their_mean_size": 8.1}, "LAK against r²SCAN": {"on_each_member's_sign": {"agree": 3, "disagree": 0}, "on_each_pair's_order": {"agree": 3, "disagree": 0}, "mean_difference": 0.00267, "mean_absolute_difference_as_percent_of_the_mean_size": 0.5, "mean_absolute_difference_in_changes_between_members_as_percent_of_their_mean_size": 4.7}}}]}